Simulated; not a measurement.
{"formula": "CoB", "space_group": "Pnma", "property": "lattice thermal conductivity", "of": {"temperature_K": 300}, "method": {"name": "the phonons' Boltzmann equation with three-phonon, four-phonon and isotope scattering but none by electrons, and wave-like tunnelling between branches, on forces from r²SCAN", "program": "The DFT code, phono3py 4.13 and FourPhonon 1.3, with our own scripts for the force constants", "known_error": "In our test on six metals, against the lattice's part in published calculations that have the electrons' scattering, three came within 15% and three were about 2 to 4 times too high, and four carbides and nitrides that we checked for their high values were 4 to 9 times too high."}, "notes": ["The conductivity is a mean over directions, for the perfect lattice as it is at 0 K, whether or not that survives to this temperature.", "The force constants were fitted to the forces in 140 randomly displaced supercells, without the long-range forces of Born charges, which need a gap.", "In r²SCAN the crystal has no gap, or one of under 0.1 eV. Heat that electrons carry, which is most of a good metal's, is left out, and so is their scattering of phonons. In our test, InAs, InSb and black phosphorus, whose calculated gaps are under 0.1 eV, came within 13% of their measured conductivities. Cu, TiC and θ-TaN came within 15% of the lattice's part in published calculations that have that scattering, but W was 4 times as high. Al was about 2 to 3.5 times as high as published even without it.", "The strongest bonds set the cubic forces' share, which says little of a loosely held atom.", "The carriers' medians are weighted by the heat that each mode carries, and that of the free path needn't be the product of the other two. These medians follow whichever modes still carry the heat, so more scattering can raise them.", "The carriers' speed along a direction is only its part that way, and the figures that name no direction are of the mean.", "Branches are counted from the lowest at each wavevector.", "The phonons' mesh has 1,287 wavevectors, and a listed mode's share of the heat is that of all its equivalent wavevectors together. The modes nearest Γ also stand for the longer waves that the mesh misses, so their shares, and those of the lowest frequencies, depend on the mesh.", "The grains' walls are taken to scatter every phonon.", "The heat capacity and the diffusivity too are the vibrations' alone.", "The supercells' electrons are smeared by 0.2 eV, which weakens any anomaly that comes from the Fermi surface.", "Wavevectors q are in the reciprocal axes of the conventional cell."], "caution": "The crystal's structure or ground state is in some doubt; see the notes after the results.", "values": {"conductivity_W_per_m_K": 37, "conductivity_by_axis_W_per_m_K": {"a": 22, "b": 40, "c": 48}, "isotopically_pure_conductivity_W_per_m_K": 37, "conductivity_in_100_nm_grains_W_per_m_K": 22, "lattice_thermal_diffusivity_mm2_per_s": 9.4, "isochoric_heat_capacity_MJ_per_m3_K": 3.91, "heat_carriers": {"median_free_path_nm": 45, "median_speed_km_per_s": 4.0, "median_lifetime_ps": 12, "percent_of_heat_capacity_that_carries_half_the_heat": 2.2}, "heat_carriers_along_the_best_direction": {"median_speed_km_per_s": 3.2, "median_lifetime_ps": 12, "percent_of_heat_capacity_that_carries_half_the_heat": 1.4}, "heat_carriers_along_the_worst_direction": {"median_speed_km_per_s": 2.5, "median_lifetime_ps": 10, "percent_of_heat_capacity_that_carries_half_the_heat": 1.6}, "frequency_below_which_heat_is_carried_cm-1": {"50%": 150, "90%": 254}, "percent_of_heat_by_frequency_cm-1": {"0 to 100": 27, "100 to 150": 21, "150 to 200": 29, "200 to 250": 12, "250 to 300": 7, "over 300": 4}, "percent_of_heat_by_branch": {"1": 21, "2": 22, "3": 32, "4": 4, "5": 4, "6": 2, "7 to 24": 13}, "modes_that_carry_the_most_heat": [{"branch": 3, "at": "q = (0, 1/13, 0)", "equivalent_wavevectors": 2, "frequency_cm-1": 68, "speed_km_per_s": 7.8, "lifetime_ps": 120, "percent_of_heat": 4.5}, {"branch": 3, "at": "q = (0, 0, 1/11)", "equivalent_wavevectors": 2, "frequency_cm-1": 66, "speed_km_per_s": 8.3, "lifetime_ps": 69, "percent_of_heat": 2.6}, {"branch": 3, "at": "q = (1/9, 0, 1/11)", "equivalent_wavevectors": 4, "frequency_cm-1": 86, "speed_km_per_s": 7.8, "lifetime_ps": 35, "percent_of_heat": 1.9}, {"branch": 3, "at": "q = (0, 1/13, 1/11)", "equivalent_wavevectors": 4, "frequency_cm-1": 100, "speed_km_per_s": 8.4, "lifetime_ps": 26, "percent_of_heat": 1.8}, {"branch": 3, "at": "q = (1/9, 1/13, 1/11)", "equivalent_wavevectors": 8, "frequency_cm-1": 114, "speed_km_per_s": 7.9, "lifetime_ps": 17, "percent_of_heat": 1.7}, {"branch": 1, "at": "q = (0, 1/13, 1/11)", "equivalent_wavevectors": 4, "frequency_cm-1": 51, "speed_km_per_s": 4.3, "lifetime_ps": 97, "percent_of_heat": 1.7}, {"branch": 3, "at": "q = (1/9, 2/13, 1/11)", "equivalent_wavevectors": 8, "frequency_cm-1": 159, "speed_km_per_s": 6.9, "lifetime_ps": 22, "percent_of_heat": 1.4}, {"branch": 3, "at": "q = (0, 2/13, 1/11)", "equivalent_wavevectors": 4, "frequency_cm-1": 150, "speed_km_per_s": 7.3, "lifetime_ps": 32, "percent_of_heat": 1.2}], "heat_capacity_weighted_anharmonic_linewidth_percent_of_frequency": 0.71, "cubic_forces_at_classical_thermal_displacements_percent_of_harmonic": 14, "four_phonon_percent_of_heat_carrying_phonons_scattering": 6, "tunnelling_percent_of_conductivity": 0}, "measured": ["Measured: thermal conductivity 17 W/(m K)."], "structure": {"cell": {"a": 5.114, "b": 3.044, "c": 3.881}, "sites": [["Co", "4c", 0.1772, 0.25, 0.1276], ["B", "4c", 0.0322, 0.25, 0.6251]], "relaxed_in": "r²SCAN", "starting_structure": "a measured one from the Crystallography Open Database"}, "ground_state": {"method": "r²SCAN", "program": "dft", "energy_above_hull_meV_per_atom": 0, "magnetic_order": "none"}, "notes_on_the_results": {"notes": ["The conductivity would be 7% higher without four-phonon scattering, and 4% lower in the relaxation-time approximation.", "Our own correction for the longest sound waves, which phono3py's mesh samples poorly, gives 10% of the conductivity.", "A separate calculation of its harmonic spectrum, by frozen waves, found no imaginary mode at its own wavevectors.", "The remaining notes are on the crystal's structure and ground state.", "The ground state's bands, in r²SCAN, touch or overlap only slightly, and that functional can close a real gap."]}, "run_times": {"this_property": ["Drawing of randomly displaced supercells: 1 s on 4 vCPUs (AMD EPYC).", "r²SCAN single point, 144 runs: from 12 s (24 atoms, 100 k-points) to 1.7 min (40 atoms, 150 k-points) on 16 vCPUs, summing to 86 min.", "phono3py and FourPhonon, phonon Boltzmann transport with three-phonon scattering and randomly sampled four-phonon processes, after a fit of force constants to given forces (8 atoms, 1,287 three-phonon q-points): 3.2 min on 16 vCPUs (AMD EPYC).", "Together these used 24 vCPU-hours."]}}